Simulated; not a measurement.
{"formula": "CuHfZrS4", "space_group": "Imma", "property": "orbital make-up of the electronic states", "method": {"name": "r²SCAN, with Löwdin's projections of the states", "program": "our DFT code", "known_error": "In our tests on 61 crystals, our DFT code and VASP agreed within 0.05 eV on a centre and 1 point on a share nine times in ten, but another choice of orbitals often changes a share by 10 to 60% of itself, and typically moves a centre by 0.1 eV, or by 0.3 for an early metal's d and 0.7 for a metal's p."}, "notes": ["Our DFT code projects the states on free atoms' orbitals, made orthogonal by Löwdin's method, and our own script averages over energy, so counts and shares are approximate.", "A shell's centre is the mean energy of the middle 80% of its filled states, over all its element's atoms, and its marks are the means around their 10% and 90% points. Its count includes its share of the bonds, so a formally empty shell has one too.", "Energies are from the Fermi level, and states are counted down to −12 eV, or −17 for Hf 5d, Zr 4d and S 3p. A shell may have gaps between its marks, so its centre is a mean and needn't be a level. Weight in a distant band can pull a mark far out, and the centre too.", "Densities of states are of both spins, and are converged to about 5%, except beside narrow peaks and in dips. Those at the Fermi level are averaged over about 0.1 eV, so beside a steep edge they take in its tail.", "The rest of the states lies in shells that aren't named, such as most elements' outer s, or in no orbital, as between the atoms. Most metals' empty p shells aren't projected on, so their neighbours' counts and shares take in part of that weight.", "These states are calculated without spin–orbit coupling, which would split Hf 5d."], "values": {"filled_shells": {"Cu 3d": {"electrons_per_atom": 9.7, "centre_eV": -2.76, "lower_mark_eV": -4.9, "upper_mark_eV": -1.8}, "Hf 5d": {"electrons_per_atom": 2.7, "centre_eV": null, "lower_mark_eV": null, "upper_mark_eV": -1.1}, "Zr 4d": {"electrons_per_atom": 2.8, "centre_eV": null, "lower_mark_eV": null, "upper_mark_eV": -0.5}, "S 3p": {"electrons_per_atom": 4.7, "centre_eV": -4.61, "lower_mark_eV": -6.3, "upper_mark_eV": -2.5}}, "states_at_the_fermi_level_per_eV_per_atom": 0.38, "mean_states_per_eV_per_atom_in_ranges_from_the_fermi_level": {"−1.5 to 0 eV": 0.12, "−0.3 to 0 eV": 0.28, "0 to 0.3 eV": 0.5, "0 to 1.5 eV": 0.48}, "shares_at_the_fermi_level_percent": {"Zr 4d": 46, "Hf 5d": 29, "S 3p": 14, "Cu 3d": 2, "the rest": 8}, "states_at_the_fermi_level_per_eV_per_atom_of_its_element": {"Cu 3d": 0.066, "Hf 5d": 0.77, "Zr 4d": 1.23, "S 3p": 0.091}}, "structure": {"cell": {"a": 7.29, "b": 7.357, "c": 10.378}, "sites": [["Cu", "4e", 0, 0.25, 0.6276], ["Hf", "4a", 0, 0, 0], ["Zr", "4c", 0.25, 0.25, 0.25], ["S", "8h", 0, 0.0013, 0.2458], ["S", "8i", 0.2449, 0.25, 0.0003]], "relaxed_in": "r²SCAN", "starting_structure": "a calculated one from the Alexandria database"}, "ground_state": {"method": "r²SCAN", "program": "our DFT code", "energy_above_hull_meV_per_atom": 15, "magnetic_order": "none"}, "notes_on_the_results": {"notes": ["Part of Hf 5d lies far down, among the s bands, which pull its lower mark down to −12.5 eV, and can pull its centre too, which comes out at −5.00 eV, so neither is given as a value.", "Part of Zr 4d lies far down, among the s bands, which pull its lower mark down to −10.8 eV, and can pull its centre too, which comes out at −4.22 eV, so neither is given as a value.", "Within 1.5 eV of the Fermi level the density of states, per eV and atom and averaged over about 0.1 eV, is highest (0.53) at +0.20 eV. Within 1.5 eV of the Fermi level it is lowest (0.011) at −1.05 eV."]}, "run_times": {"this_property": ["Our DFT code, r²SCAN single point with density of states (14 atoms, 7×7×7 k-mesh, 13×13×13 k-mesh for the density of states): 50 s on 16 vCPUs (AMD EPYC)."]}}